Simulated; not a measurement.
{"material": "amorphous HfO₂ on Ge", "family": "amorphous insulators on silicon, germanium and other cubic channels", "design": {"channel": "Ge", "host": "Hf", "guest": null, "share": 0.1, "nitrogen": 0}, "what": "one periodic stack of amorphous HfO₂ and Ge(001), with two interfaces", "formula": "Hf41Ge88O98", "method": "A stack is periodic, with two abrupt interfaces on Ge(001), and has no native oxide, interlayer, hydrogen or fixed charge. The insulator has just enough extra anions to take the electrons of the faces' cut bonds. The insulator was melted and quenched between the faces by the learned potential PET-MAD, with every mass set to 25 u, under restraints that keep the channel whole, its back bonds free of anions, the anions apart and the film unpolarised. Then r²SCAN relaxed it for up to about eight steps at one k-point, with the channel's inner planes held, and lined up the two sides by the potentials at their atoms. The insulator's edges are medians over 6 cells of the glass alone, which PET-MAD quenched and r²SCAN relaxed. They are from PBE0 with 1/ε∞ of exact exchange, in one snapshot of PET-MAD's zero-point and 300 K vibrations. The channel's edges are HSE06's at r²SCAN's lattice, with the valence edge raised as spin–orbit coupling raises r²SCAN's. The code is our DFT code, but for the channel's lattice and spin–orbit shift and the glass's ε∞, which are VASP's.", "check_against_measurements": {"summary": "This method failed its check, against internal photoemission from one group on 12 channels and photoemission from seven groups on silicon. Between channels, a change in the insulator's conduction edge over the channel's valence edge was 0.68 eV off (root mean square), where 0.5 was allowed and predicting no change gives 0.70. A change of insulator was 0.69 eV off for electrons, against 0.64, and 0.87 for holes, against 0.92. Without silica, both were about twice as far off as predicting no change. Against internal photoemission, the conduction edges of insulators other than silica lay 0.5 eV too low on silicon, on average, and 0.5 eV too high on germanium. Barriers for holes were 0.7 eV too high on average, and Al₂O₃'s and HfO₂'s on silicon 0.9 to 2.3 eV too high. Nine of the alloy channels weren't compared, SiGe among them. The channel's gap, which the barrier for electrons subtracts, is unchecked, as are the density, the permittivity and the bonds.", "properties": {}}, "caveats": ["The potential feels no long-range field, and it sets where the ions near the interface end up, and so the interface's dipole. Melting eight pairs again in r²SCAN moved their mean barriers by up to 0.7 eV, and the standard errors leave that out.", "A stack has a gap if r²SCAN gives it over 0.3 eV at its one k-point. The others are averaged in, and the mean is unsound if they are the majority.", "By our own rule, a cell is partly crystallised if its cations' strongest Bragg peak is over half a perfect crystal's. Glassy ones have 0.15 to 0.4 of it, and some lie between.", "The hybrid's gaps of these glasses can miss those of real films by about 2 eV either way. Silica's is 9.9 eV against a measured 8.9 (Afanas'ev and Stesmans, 2000)."], "against_photoemission": "In this design's mean, the insulator's conduction edge over the channel's valence edge is 0.64 eV above one group's measured value, and the barrier for holes is within 0.1 eV of what follows from that group's gap of the insulator.", "this_stack": {"electron_barrier_ev": 2.882, "hole_barrier_ev": 2.733, "r2scan_gap_at_one_k_point_ev": 0.913}, "mean_of_all_stacks": {"electron_barrier_ev": 2.696, "hole_barrier_ev": 2.919, "percent_with_a_gap": 90.0}, "partly_crystallised": false, "strongest_bragg_peak_of_the_cations": 0.256, "mean_atom_of_the_channel_faces": {"bonds_to_insulator_anions": 2.062, "bonds_to_insulator_cations": 0.0, "bonds_along_the_face": 0.0, "share_with_under_four_bonds": 0.0}, "largest_force_left_ev_angstrom": 0.145, "quench_ps": 13.8, "structure_from_learned_potential": {"lattice_angstrom": [[11.361, 0.0, 0.0], [0.0, 11.361, 0.0], [0.0, 0.0, 29.846]], "sites_fractional": [["Ge", 0.9972, 0.0041, 0.4675], ["Ge", 0.275, 0.2775, 0.4868], ["Ge", 0.0096, 0.5373, 0.4712], ["Ge", 0.2376, 0.7389, 0.4806], ["Ge", 0.5224, 0.0278, 0.4767], ["Ge", 0.7334, 0.231, 0.4646], ["Ge", 0.4996, 0.4776, 0.484], ["Ge", 0.779, 0.781, 0.4771], ["Ge", 0.1283, 0.3792, 0.435], ["Ge", 0.3751, 0.1355, 0.4325], ["Ge", 0.138, 0.8778, 0.4285], ["Ge", 0.382, 0.6213, 0.4361], ["Ge", 0.6181, 0.378, 0.4263], ["Ge", 0.8757, 0.1285, 0.4197], ["Ge", 0.6243, 0.878, 0.4314], ["Ge", 0.8753, 0.641, 0.4232], ["Ge", 0.0085, 0.2586, 0.3813], ["Ge", 0.2565, 0.0072, 0.3824], ["Ge", 0.0078, 0.76, 0.379], ["Ge", 0.2536, 0.5021, 0.3846], ["Ge", 0.4975, 0.2512, 0.3803], ["Ge", 0.7477, 0.9949, 0.3794], ["Ge", 0.5, 0.7481, 0.3847], ["Ge", 0.7493, 0.5032, 0.3814], ["Ge", 0.125, 0.125, 0.3331], ["Ge", 0.375, 0.375, 0.3331], ["Ge", 0.125, 0.625, 0.3331], ["Ge", 0.375, 0.875, 0.3331], ["Ge", 0.625, 0.125, 0.3331], ["Ge", 0.875, 0.375, 0.3331], ["Ge", 0.625, 0.625, 0.3331], ["Ge", 0.875, 0.875, 0.3331], ["Ge", 0.0, 0.0, 0.2855], ["Ge", 0.25, 0.25, 0.2855], ["Ge", 0.0, 0.5, 0.2855], ["Ge", 0.25, 0.75, 0.2855], ["Ge", 0.5, 0.0, 0.2855], ["Ge", 0.75, 0.25, 0.2855], ["Ge", 0.5, 0.5, 0.2855], ["Ge", 0.75, 0.75, 0.2855], ["Ge", 0.125, 0.375, 0.2379], ["Ge", 0.375, 0.125, 0.2379], ["Ge", 0.125, 0.875, 0.2379], ["Ge", 0.375, 0.625, 0.2379], ["Ge", 0.625, 0.375, 0.2379], ["Ge", 0.875, 0.125, 0.2379], ["Ge", 0.625, 0.875, 0.2379], ["Ge", 0.875, 0.625, 0.2379], ["Ge", 0.0, 0.25, 0.1903], ["Ge", 0.25, 0.0, 0.1903], ["Ge", 0.0, 0.75, 0.1903], ["Ge", 0.25, 0.5, 0.1903], ["Ge", 0.5, 0.25, 0.1903], ["Ge", 0.75, 0.0, 0.1903], ["Ge", 0.5, 0.75, 0.1903], ["Ge", 0.75, 0.5, 0.1903], ["Ge", 0.125, 0.125, 0.1427], ["Ge", 0.375, 0.375, 0.1427], ["Ge", 0.125, 0.625, 0.1427], ["Ge", 0.375, 0.875, 0.1427], ["Ge", 0.625, 0.125, 0.1427], ["Ge", 0.875, 0.375, 0.1427], ["Ge", 0.625, 0.625, 0.1427], ["Ge", 0.875, 0.875, 0.1427], ["Ge", 0.994, 0.9981, 0.0945], ["Ge", 0.2568, 0.2432, 0.0944], ["Ge", 0.0027, 0.4915, 0.0946], ["Ge", 0.2507, 0.7521, 0.0952], ["Ge", 0.5009, 0.9922, 0.0964], ["Ge", 0.7492, 0.253, 0.0919], ["Ge", 0.5021, 0.4954, 0.0933], ["Ge", 0.7592, 0.7413, 0.0939], ["Ge", 0.1271, 0.3622, 0.0479], ["Ge", 0.3708, 0.1036, 0.0474], ["Ge", 0.1105, 0.8627, 0.048], ["Ge", 0.3609, 0.6097, 0.0494], ["Ge", 0.6175, 0.3644, 0.04], ["Ge", 0.8676, 0.1182, 0.0454], ["Ge", 0.6172, 0.8573, 0.051], ["Ge", 0.8807, 0.6092, 0.0443], ["Ge", 0.0218, 0.2174, 0.0004], ["Ge", 0.2214, 0.9957, 0.0008], ["Ge", 0.0416, 0.6966, 0.9981], ["Ge", 0.2441, 0.4801, 0.9942], ["Ge", 0.5, 0.2071, 0.9958], ["Ge", 0.7144, 0.0022, 0.0058], ["Ge", 0.5098, 0.7147, 0.0031], ["Ge", 0.7337, 0.5113, 0.9922], ["Hf", 0.5467, 0.1057, 0.6728], ["O", 0.2301, 0.0161, 0.5925], ["O", 0.0628, 0.1077, 0.8762], ["O", 0.8173, 0.4253, 0.5893], ["O", 0.2451, 0.8943, 0.9574], ["O", 0.1831, 0.6905, 0.8802], ["O", 0.8914, 0.3003, 0.8541], ["O", 0.1427, 0.1222, 0.9765], ["Hf", 0.6523, 0.797, 0.6233], ["O", 0.7696, 0.2027, 0.6439], ["Hf", 0.2136, 0.5192, 0.8797], ["O", 0.0328, 0.508, 0.8767], ["O", 0.7706, 0.7659, 0.5364], ["O", 0.4018, 0.4519, 0.989], ["O", 0.7936, 0.0533, 0.572], ["Hf", 0.3021, 0.7747, 0.9144], ["O", 0.4873, 0.2384, 0.7156], ["O", 0.222, 0.1782, 0.7048], ["O", 0.605, 0.5205, 0.5224], ["O", 0.7429, 0.6924, 0.8967], ["O", 0.1107, 0.9929, 0.7361], ["O", 0.1426, 0.3362, 0.8533], ["O", 0.9462, 0.108, 0.79], ["Hf", 0.0509, 0.1588, 0.7369], ["O", 0.4051, 0.2368, 0.9498], ["Hf", 0.1471, 0.2383, 0.9112], ["O", 0.4534, 0.4885, 0.5926], ["O", 0.0173, 0.2882, 0.6853], ["O", 0.4917, 0.7861, 0.7584], ["O", 0.3892, 0.3754, 0.5098], ["Hf", 0.6783, 0.019, 0.9064], ["O", 0.4679, 0.8346, 0.6218], ["Hf", 0.7826, 0.233, 0.5702], ["O", 0.7636, 0.1729, 0.9007], ["O", 0.4517, 0.987, 0.7032], ["O", 0.3517, 0.9705, 0.7921], ["O", 0.6468, 0.9833, 0.6404], ["O", 0.4614, 0.9776, 0.5271], ["O", 0.5898, 0.5038, 0.8939], ["O", 0.8136, 0.5019, 0.8453], ["Hf", 0.8025, 0.0213, 0.7597], ["O", 0.5166, 0.5285, 0.7632], ["O", 0.6812, 0.6808, 0.8067], ["O", 0.6189, 0.6185, 0.9748], ["O", 0.9874, 0.0111, 0.6129], ["O", 0.5753, 0.2919, 0.9078], ["O", 0.6828, 0.1357, 0.7239], ["O", 0.0332, 0.0364, 0.5255], ["O", 0.0121, 0.5752, 0.7884], ["O", 0.7666, 0.9053, 0.7073], ["Hf", 0.2147, 0.0123, 0.84], ["Hf", 0.9885, 0.4145, 0.8177], ["O", 0.6103, 0.8512, 0.8761], ["O", 0.6495, 0.3554, 0.8237], ["O", 0.1995, 0.7126, 0.6346], ["Hf", 0.7315, 0.3604, 0.8844], ["O", 0.1131, 0.5201, 0.6954], ["O", 0.8859, 0.902, 0.4884], ["Hf", 0.774, 0.807, 0.842], ["O", 0.2581, 0.7784, 0.5369], ["O", 0.9325, 0.7261, 0.85], ["Hf", 0.1494, 0.6688, 0.5756], ["Hf", 0.3764, 0.6329, 0.7822], ["O", 0.3511, 0.3928, 0.6588], ["O", 0.9074, 0.5331, 0.5149], ["O", 0.2233, 0.5145, 0.5636], ["Hf", 0.1811, 0.6957, 0.7003], ["Hf", 0.1973, 0.3551, 0.693], ["O", 0.7779, 0.6175, 0.7352], ["O", 0.0105, 0.5551, 0.6034], ["O", 0.4721, 0.7711, 0.9477], ["O", 0.6222, 0.2942, 0.5723], ["Hf", 0.4892, 0.8854, 0.8232], ["Hf", 0.7616, 0.3322, 0.6904], ["O", 0.2109, 0.1437, 0.7922], ["Hf", 0.9455, 0.5528, 0.7252], ["O", 0.608, 0.7407, 0.683], ["O", 0.3215, 0.391, 0.7437], ["Hf", 0.7064, 0.5057, 0.7883], ["O", 0.6995, 0.6329, 0.6026], ["O", 0.4385, 0.2225, 0.8092], ["Hf", 0.8642, 0.6102, 0.5707], ["Hf", 0.273, 0.3179, 0.8027], ["O", 0.9676, 0.2469, 0.5847], ["Hf", 0.6204, 0.4618, 0.5892], ["O", 0.162, 0.3328, 0.6226], ["O", 0.4483, 0.116, 0.6181], ["O", 0.2693, 0.8609, 0.699], ["O", 0.7573, 0.9326, 0.9566], ["O", 0.3726, 0.5881, 0.911], ["O", 0.6506, 0.3699, 0.7414], ["Hf", 0.4786, 0.4137, 0.7075], ["Hf", 0.6911, 0.7739, 0.7438], ["O", 0.3608, 0.3597, 0.8708], ["Hf", 0.5666, 0.677, 0.8983], ["O", 0.2137, 0.7145, 0.771], ["O", 0.6215, 0.4094, 0.66], ["O", 0.3604, 0.6411, 0.7086], ["Hf", 0.6019, 0.2257, 0.7792], ["O", 0.9995, 0.2746, 0.9466], ["O", 0.0995, 0.8954, 0.8267], ["O", 0.868, 0.8466, 0.7823], ["O", 0.8206, 0.8497, 0.6187], ["O", 0.3399, 0.8971, 0.8705], ["O", 0.602, 0.0916, 0.9735], ["Hf", 0.0369, 0.7607, 0.7935], ["Hf", 0.8964, 0.1251, 0.8544], ["Hf", 0.4449, 0.1939, 0.8788], ["O", 0.5337, 0.0495, 0.865], ["O", 0.118, 0.6374, 0.4935], ["O", 0.9626, 0.7074, 0.9485], ["O", 0.1715, 0.619, 0.9767], ["O", 0.8707, 0.4591, 0.6728], ["O", 0.1022, 0.3328, 0.7679], ["Hf", 0.3139, 0.3891, 0.587], ["O", 0.8252, 0.2755, 0.5075], ["Hf", 0.9002, 0.6091, 0.8993], ["O", 0.8172, 0.9668, 0.8684], ["Hf", 0.4474, 0.4236, 0.9245], ["O", 0.6361, 0.1277, 0.4916], ["Hf", 0.9029, 0.912, 0.5614], ["Hf", 0.2775, 0.0227, 0.7331], ["Hf", 0.8248, 0.0203, 0.6504], ["O", 0.2188, 0.4067, 0.938], ["O", 0.4528, 0.7102, 0.8406], ["O", 0.8002, 0.4707, 0.9392], ["Hf", 0.9859, 0.3872, 0.625], ["Hf", 0.1001, 0.1242, 0.5787], ["O", 0.8638, 0.4132, 0.7622], ["O", 0.9049, 0.0858, 0.7063], ["O", 0.0133, 0.723, 0.7225], ["O", 0.9905, 0.7525, 0.5637], ["Hf", 0.4336, 0.8018, 0.692], ["O", 0.729, 0.1319, 0.808], ["O", 0.2816, 0.1308, 0.8879], ["O", 0.2274, 0.2393, 0.5422], ["O", 0.6579, 0.9113, 0.7916], ["Hf", 0.394, 0.9752, 0.5876], ["O", 0.2788, 0.5104, 0.8168]]}, "structure_after_r2scan": {"lattice_angstrom": [[11.361, 0.0, 0.0], [0.0, 11.361, 0.0], [0.0, 0.0, 29.846]], "sites_fractional": [["Ge", 0.9968, 0.0122, 0.4686], ["Ge", 0.2673, 0.2788, 0.4823], ["Ge", 0.996, 0.5382, 0.4747], ["Ge", 0.2283, 0.7371, 0.48], ["Ge", 0.5163, 0.0319, 0.4762], ["Ge", 0.7286, 0.2331, 0.4664], ["Ge", 0.4879, 0.4811, 0.4781], ["Ge", 0.7758, 0.793, 0.4759], ["Ge", 0.1179, 0.3834, 0.4356], ["Ge", 0.3724, 0.1374, 0.431], ["Ge", 0.1336, 0.8817, 0.4296], ["Ge", 0.3724, 0.6255, 0.4341], ["Ge", 0.6155, 0.3771, 0.4259], ["Ge", 0.8731, 0.1336, 0.4214], ["Ge", 0.6192, 0.8836, 0.431], ["Ge", 0.8695, 0.6433, 0.4252], ["Ge", 0.0065, 0.2584, 0.3805], ["Ge", 0.255, 0.0057, 0.3815], ["Ge", 0.0053, 0.7586, 0.3797], ["Ge", 0.2485, 0.5011, 0.3837], ["Ge", 0.4974, 0.2503, 0.379], ["Ge", 0.7487, 0.9967, 0.3796], ["Ge", 0.4989, 0.7488, 0.3835], ["Ge", 0.7482, 0.5032, 0.3811], ["Ge", 0.125, 0.125, 0.3331], ["Ge", 0.375, 0.375, 0.3331], ["Ge", 0.125, 0.625, 0.3331], ["Ge", 0.375, 0.875, 0.3331], ["Ge", 0.625, 0.125, 0.3331], ["Ge", 0.875, 0.375, 0.3331], ["Ge", 0.625, 0.625, 0.3331], ["Ge", 0.875, 0.875, 0.3331], ["Ge", 0.0, 0.0, 0.2855], ["Ge", 0.25, 0.25, 0.2855], ["Ge", 0.0, 0.5, 0.2855], ["Ge", 0.25, 0.75, 0.2855], ["Ge", 0.5, 0.0, 0.2855], ["Ge", 0.75, 0.25, 0.2855], ["Ge", 0.5, 0.5, 0.2855], ["Ge", 0.75, 0.75, 0.2855], ["Ge", 0.125, 0.375, 0.2379], ["Ge", 0.375, 0.125, 0.2379], ["Ge", 0.125, 0.875, 0.2379], ["Ge", 0.375, 0.625, 0.2379], ["Ge", 0.625, 0.375, 0.2379], ["Ge", 0.875, 0.125, 0.2379], ["Ge", 0.625, 0.875, 0.2379], ["Ge", 0.875, 0.625, 0.2379], ["Ge", 0.0, 0.25, 0.1903], ["Ge", 0.25, 0.0, 0.1903], ["Ge", 0.0, 0.75, 0.1903], ["Ge", 0.25, 0.5, 0.1903], ["Ge", 0.5, 0.25, 0.1903], ["Ge", 0.75, 0.0, 0.1903], ["Ge", 0.5, 0.75, 0.1903], ["Ge", 0.75, 0.5, 0.1903], ["Ge", 0.125, 0.125, 0.1427], ["Ge", 0.375, 0.375, 0.1427], ["Ge", 0.125, 0.625, 0.1427], ["Ge", 0.375, 0.875, 0.1427], ["Ge", 0.625, 0.125, 0.1427], ["Ge", 0.875, 0.375, 0.1427], ["Ge", 0.625, 0.625, 0.1427], ["Ge", 0.875, 0.875, 0.1427], ["Ge", 0.9944, 0.998, 0.0944], ["Ge", 0.2566, 0.2434, 0.0946], ["Ge", 0.0033, 0.4909, 0.0948], ["Ge", 0.2519, 0.7529, 0.0956], ["Ge", 0.501, 0.9934, 0.0965], ["Ge", 0.7505, 0.2536, 0.0918], ["Ge", 0.503, 0.4964, 0.0929], ["Ge", 0.7589, 0.7434, 0.0946], ["Ge", 0.1323, 0.3666, 0.0472], ["Ge", 0.3747, 0.1075, 0.0468], ["Ge", 0.1153, 0.8666, 0.0483], ["Ge", 0.3657, 0.6166, 0.0489], ["Ge", 0.6197, 0.3674, 0.039], ["Ge", 0.872, 0.1216, 0.0442], ["Ge", 0.6217, 0.8632, 0.0506], ["Ge", 0.8825, 0.6131, 0.0453], ["Ge", 0.0295, 0.2211, 0.0001], ["Ge", 0.2274, 0.9974, 0.0007], ["Ge", 0.0418, 0.7028, 0.9995], ["Ge", 0.2524, 0.4869, 0.9956], ["Ge", 0.5041, 0.2101, 0.9949], ["Ge", 0.7198, 0.0062, 0.0046], ["Ge", 0.5155, 0.7208, 0.0032], ["Ge", 0.7374, 0.5159, 0.9933], ["Hf", 0.552, 0.1141, 0.6705], ["O", 0.2251, 0.0268, 0.5934], ["O", 0.0738, 0.1155, 0.8757], ["O", 0.7918, 0.3989, 0.6056], ["O", 0.2499, 0.8981, 0.9567], ["O", 0.196, 0.696, 0.8783], ["O", 0.9019, 0.3073, 0.8558], ["O", 0.1507, 0.1251, 0.9773], ["Hf", 0.6476, 0.8015, 0.6215], ["O", 0.726, 0.1919, 0.6473], ["Hf", 0.2261, 0.5239, 0.8793], ["O", 0.0445, 0.5164, 0.88], ["O", 0.7668, 0.7805, 0.5352], ["O", 0.4107, 0.4524, 0.9901], ["O", 0.7825, 0.0527, 0.5747], ["Hf", 0.3118, 0.7815, 0.913], ["O", 0.5194, 0.2749, 0.7003], ["O", 0.2292, 0.1783, 0.7046], ["O", 0.5939, 0.5317, 0.5154], ["O", 0.7503, 0.7011, 0.8976], ["O", 0.1063, 0.9975, 0.7323], ["O", 0.1547, 0.3437, 0.8537], ["O", 0.9519, 0.1066, 0.7905], ["Hf", 0.0479, 0.1614, 0.7366], ["O", 0.4123, 0.24, 0.9484], ["Hf", 0.1602, 0.2446, 0.9109], ["O", 0.4355, 0.4986, 0.5833], ["O", 0.0269, 0.2853, 0.6837], ["O", 0.4972, 0.7918, 0.7573], ["O", 0.3784, 0.3801, 0.5048], ["Hf", 0.6838, 0.0253, 0.9044], ["O", 0.4648, 0.8367, 0.6204], ["Hf", 0.7637, 0.2323, 0.5728], ["O", 0.7701, 0.1786, 0.9005], ["O", 0.4425, 0.9946, 0.6993], ["O", 0.3567, 0.9737, 0.7909], ["O", 0.6461, 0.9753, 0.6424], ["O", 0.4526, 0.9785, 0.5256], ["O", 0.598, 0.5109, 0.8956], ["O", 0.822, 0.5098, 0.849], ["Hf", 0.8012, 0.0255, 0.7614], ["O", 0.522, 0.5301, 0.7612], ["O", 0.6891, 0.6836, 0.8065], ["O", 0.6252, 0.625, 0.9763], ["O", 0.9828, 0.0184, 0.6141], ["O", 0.5826, 0.2982, 0.9074], ["O", 0.6525, 0.1048, 0.7306], ["O", 0.0277, 0.0484, 0.5266], ["O", 0.0307, 0.5826, 0.7903], ["O", 0.7783, 0.9045, 0.7072], ["Hf", 0.2233, 0.0193, 0.8398], ["Hf", 0.0003, 0.4244, 0.8209], ["O", 0.6162, 0.8579, 0.8756], ["O", 0.6571, 0.3649, 0.8237], ["O", 0.201, 0.7087, 0.6336], ["Hf", 0.7398, 0.3668, 0.8845], ["O", 0.1147, 0.5153, 0.6935], ["O", 0.8859, 0.909, 0.4881], ["Hf", 0.7818, 0.8113, 0.8416], ["O", 0.2559, 0.771, 0.5365], ["O", 0.9415, 0.7324, 0.8508], ["Hf", 0.1445, 0.668, 0.5758], ["Hf", 0.3861, 0.6393, 0.7829], ["O", 0.3364, 0.4075, 0.6523], ["O", 0.8976, 0.5413, 0.5209], ["O", 0.1984, 0.5056, 0.5628], ["Hf", 0.1878, 0.6904, 0.6999], ["Hf", 0.1982, 0.3493, 0.6898], ["O", 0.7884, 0.6227, 0.7347], ["O", 0.9945, 0.5606, 0.6059], ["O", 0.4799, 0.7783, 0.9481], ["O", 0.6049, 0.3063, 0.5706], ["Hf", 0.4964, 0.894, 0.8221], ["Hf", 0.7212, 0.3613, 0.6726], ["O", 0.2168, 0.1458, 0.7908], ["Hf", 0.9535, 0.5506, 0.7277], ["O", 0.6118, 0.7454, 0.6818], ["O", 0.3233, 0.3888, 0.7394], ["Hf", 0.7197, 0.5083, 0.7886], ["O", 0.696, 0.6358, 0.5978], ["O", 0.448, 0.2367, 0.8045], ["Hf", 0.8636, 0.6425, 0.5724], ["Hf", 0.2776, 0.3224, 0.7998], ["O", 0.9474, 0.2467, 0.5885], ["Hf", 0.6015, 0.4775, 0.5812], ["O", 0.156, 0.3089, 0.6172], ["O", 0.4529, 0.1135, 0.6147], ["O", 0.2702, 0.8553, 0.6992], ["O", 0.7613, 0.9382, 0.955], ["O", 0.3803, 0.5947, 0.9125], ["O", 0.6857, 0.3765, 0.7381], ["Hf", 0.4615, 0.4512, 0.7012], ["Hf", 0.698, 0.7746, 0.7428], ["O", 0.3702, 0.3687, 0.8711], ["Hf", 0.5753, 0.6834, 0.8983], ["O", 0.2264, 0.7155, 0.7696], ["O", 0.5931, 0.4688, 0.6544], ["O", 0.3718, 0.635, 0.706], ["Hf", 0.6133, 0.2405, 0.7738], ["O", 0.0107, 0.2777, 0.9462], ["O", 0.1118, 0.8999, 0.8251], ["O", 0.8752, 0.8489, 0.7822], ["O", 0.8215, 0.8436, 0.6171], ["O", 0.3492, 0.9065, 0.8703], ["O", 0.6076, 0.097, 0.9737], ["Hf", 0.0442, 0.7656, 0.793], ["Hf", 0.9054, 0.1333, 0.8543], ["Hf", 0.4563, 0.206, 0.8746], ["O", 0.5418, 0.0583, 0.8616], ["O", 0.1072, 0.639, 0.4938], ["O", 0.9645, 0.7172, 0.9499], ["O", 0.1676, 0.621, 0.9788], ["O", 0.8731, 0.4481, 0.6795], ["O", 0.1061, 0.3349, 0.7684], ["Hf", 0.3032, 0.3875, 0.5818], ["O", 0.8123, 0.2804, 0.5115], ["Hf", 0.9076, 0.6165, 0.9001], ["O", 0.8219, 0.9751, 0.8661], ["Hf", 0.4554, 0.4288, 0.9256], ["O", 0.6324, 0.1278, 0.4927], ["Hf", 0.902, 0.9266, 0.5614], ["Hf", 0.2758, 0.0218, 0.732], ["Hf", 0.8223, 0.0163, 0.6529], ["O", 0.2293, 0.4146, 0.9389], ["O", 0.4585, 0.7176, 0.8408], ["O", 0.8061, 0.4758, 0.9411], ["Hf", 0.9774, 0.3882, 0.6277], ["Hf", 0.0976, 0.1413, 0.5827], ["O", 0.8795, 0.4305, 0.7706], ["O", 0.8918, 0.101, 0.7073], ["O", 0.0234, 0.7215, 0.7227], ["O", 0.9936, 0.7656, 0.5632], ["Hf", 0.4379, 0.8121, 0.6914], ["O", 0.739, 0.1502, 0.8064], ["O", 0.2944, 0.1415, 0.8853], ["O", 0.2221, 0.2398, 0.5376], ["O", 0.6666, 0.9118, 0.7918], ["Hf", 0.3869, 0.9773, 0.5866], ["O", 0.2895, 0.5127, 0.8151]]}, "definitions": "The barrier for holes is the channel's valence edge less the insulator's, and that for electrons is the insulator's conduction edge less the channel's. By our own rule, the glass's valence edge passes over one filled level for every 20 anions, which in oxides usually puts it 0.2 to 0.7 eV under the highest, and with nitrogen can put it further. Its conduction edge passes over up to as many empty levels that are spread over fewer than ten atoms.", "run_times": ["r²SCAN and HSE06 on the channel's crystal in our DFT code (8 atoms): 44 s on 16 vCPUs (Intel Xeon).", "melt, quench and vibrations of the glass with PET-MAD, 6 runs (99 atoms): 858 to 1,550 s each on 4 vCPUs (AMD EPYC, Intel Xeon).", "r²SCAN relaxation of the glass in our DFT code, 6 runs (99 atoms): 121 to 575 s each on 16 vCPUs (AMD EPYC, Intel Xeon).", "levels of the glass in our DFT code, once with HSE06 and twice with dielectric-dependent PBE0, 6 runs (99 atoms): 457 to 883 s each on 16 vCPUs (AMD EPYC, Intel Xeon).", "melt and quench of the insulator on the channel with PET-MAD, 10 runs (227 atoms): 602 to 954 s each on 16 vCPUs (AMD EPYC, Intel Xeon).", "r²SCAN relaxation of the stack in our DFT code, 10 runs (227 atoms): 292 to 661 s each on 16 vCPUs (AMD EPYC, Intel Xeon)."]}